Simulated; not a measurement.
{"formula": "KPuF4", "space_group": "P4/mmm", "property": "refractive index and optical absorption", "method": {"name": "r²SCAN by independent particles, moved to HSE06's gap, without excitons, local fields, phonons or spin–orbit coupling", "program": "dft", "known_error": "In our test on PbTe, whose gap spin–orbit coupling nearly closes, this method falsely made it a solar cell of 28% efficiency."}, "notes": ["Spin–orbit coupling, which is left out, splits a partly filled f shell, and may change the gap and this spectrum markedly.", "The onsets share the error of HSE06's gap. We have no test on such magnets, and in our tests on four magnetic dioxides of actinides HSE06 missed the measured gap by 0.3 eV on average.", "The remaining notes are on the crystal's structure and ground state.", "A partly filled 5f shell has several states in r²SCAN, and a calculation can end in one that is up to 0.1 eV per atom above the lowest, with another gap and another ranking of the magnetic orders.", "r²SCAN puts the filled 5f levels of plutonium too high and the empty ones too low, so the real gap may be much wider than r²SCAN's, as it was by 1.5 to 2 eV in our tests of three dioxides.", "The ground state's two gaps alone don't show whether spin–orbit coupling has inverted the bands.", "With spin–orbit coupling a gap in r²SCAN is usually too narrow, unless the bands are inverted, so it needn't be nearer the real one than the gap without.", "r²SCAN can choose the wrong magnetic order, or give one to a crystal that really has none."], "caution": "Some of these results are doubtful; see the notes after them.", "structure": {"cell": {"a": 4.003, "c": 6.185}, "sites": [["K", "1a", 0, 0, 0], ["Pu", "1d", 0.5, 0.5, 0.5], ["F", "4i", 0, 0.5, 0.2858]], "relaxed_in": "r²SCAN", "starting_structure": "a calculated one, made by putting other elements into a structure from the Materials Project or the Crystallography Open Database and relaxing it with the learned potential PET-OMat"}, "values": {"refractive_index_at_long_wavelengths": 1.51, "electronic_permittivity": 2.27, "refractive_index_at_589_nm": 1.52, "refractive_index_at_589_nm_by_polarisation": {"across c": 1.53, "along c": 1.49}, "birefringence_at_long_wavelengths": 0.035, "birefringence_at_589_nm": 0.038, "abbe_number": 81, "onset_of_direct_absorption_at_1_per_μm_eV": 5.93, "onset_above_band_gap_eV": 2.3, "onset_of_direct_absorption_at_10_per_μm_eV": 6.64, "direct_absorption_at_589_nm_per_μm": 0, "efficiency_of_an_ideal_solar_cell_0.5_μm_thick_by_direct_absorption_percent": 0.1}, "ground_state": {"method": "r²SCAN", "program": "dft", "energy_above_hull_meV_per_atom": 10, "magnetic_order": "antiferromagnetic"}, "notes_on_the_results": {"notes": ["Spin–orbit coupling takes much of r²SCAN's gap, so this spectrum, which lacks it, may be far from the real one.", "Every transition is moved up by 3.04 eV, which makes the least direct gap 3.65 eV, as in HSE06. The band gap in HSE06 is 3.63 eV, and without phonons nothing is absorbed between the two.", "The transition across r²SCAN's least direct gap is forbidden or nearly so: its Kane energy 2|p|²/m is under 0.01 eV. No transition at that point up to 3.0 eV higher has a mean Kane energy of 1 eV.", "Direct absorption that is under 1 per μm, but can still matter in a thick piece, begins at the least direct gap of 3.65 eV.", "Some polarisation reaches 1 per μm at 5.19 eV, and each has done so by 5.92 eV. But they don't all reach it at once until 6.65 eV. By axis, it is first reached at 5.92 eV across c and 5.19 eV along c.", "Up to 11 eV, the mean ε₂, smoothed by 0.1 eV, has 5 peaks, of which the lowest in energy and the most prominent are 0.26 at 6.1 eV, 0.67 at 7.3 eV, 0.46 at 9.2 eV and 0.63 at 9.8 eV.", "The shift exceeds the gap that it corrects, so the strength of the absorption near the edge is uncertain. Where that absorption is strong, the index is uncertain too, even at long wavelengths. In a magnet one shift for all transitions is crude, and those within an ion's own shell, which colour many such crystals, are missing. With Pu, spin–orbit coupling could lower the edge by anything from almost nothing to about 1.2 eV, and no value from this spectrum is corrected for that. If p, d or f levels of Pu form a band edge, spin–orbit coupling mixes them, which can brighten a weak or forbidden transition, though not one that parity forbids, and can shrink the spread between polarisations. r²SCAN misplaces the f levels of Pu, so the transitions from or to them are unreliable.", "The remaining notes are on the crystal's structure and ground state.", "The crystal lies 10 meV per atom above another structure of this formula, one built by analogy with a form of KCeF₄, in space group Pnma.", "The ground state's moments on plutonium are the spins alone, without the orbital moments that spin–orbit coupling brings. The real moments on plutonium, and their order, may be quite different, or they may vanish."]}, "run_times": {"this_property": ["HSE06 single point with band energies, 2 runs (24 atoms, 25 k-points, bands at 4 k-points, spin-polarised): 5.2 to 10 min each on 16 vCPUs (Intel Xeon).", "PBEsol+U single point, 2 runs (24 atoms, 9 k-points, spin-polarised): 16 to 19 s each on 4 vCPUs (Intel Xeon).", "PBEsol+U search for the lowest filling of the orbitals (24 atoms, 9 k-points, spin-polarised, light settings): 2.1 min on 4 vCPUs (Intel Xeon).", "r²SCAN single point with independent-particle optics, 2 runs (24 atoms, 100 k-points, spin-polarised): 44 s (1 k-point for the optics, 80 empty bands) and 19 min (129 empty bands, k·p interpolation between the k-points) on 16 vCPUs (Intel Xeon).", "Together these used 9.5 vCPU-hours."]}}